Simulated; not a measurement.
{"formula": "MgZn2", "space_group": "Fd-3m", "property": "electric field gradients and quadrupole couplings", "method": {"name": "r²SCAN", "program": "dft", "known_error": "In our tests on 74 crystals, 83 quadrupole couplings of various elements lay typically 10% from the measured ones, and within 25% four times in five, though small ones can be far off."}, "notes": ["The gradients are for atoms at rest. Vzz is the tensor's principal value of largest size. A coupling is the size of eQVzz/h, for the isotope's tabulated quadrupole moment Q (Stone, IAEA, INDC(NDS)-0833, 2021)."], "caution": "The crystal's structure or ground state is in some doubt; see the notes after the results.", "values": {"sites": {"Mg": {"Vzz_1e21_V_per_m2": 0.0}, "Zn": {"Vzz_1e21_V_per_m2": -1.53, "asymmetry": 0.0, "Vzz_axis": "along ⟨111⟩", "isotope": "67Zn", "quadrupole_coupling_size_MHz": 4.51, "highest_NQR_line_MHz": 1.35}}}, "structure": {"origin_choice": 2, "cell": {"a": 7.282}, "sites": [["Mg", "8a", 0.125, 0.125, 0.125], ["Zn", "16d", 0.5, 0.5, 0.5]], "relaxed_in": "r²SCAN", "starting_structure": "a calculated one from the Materials Project"}, "ground_state": {"method": "r²SCAN", "program": "dft", "energy_above_hull_meV_per_atom": 10, "magnetic_order": "none"}, "notes_on_the_results": {"notes": ["Among the atoms of Zn, Vzz lies along 4 different directions.", "The remaining notes are on the crystal's structure and ground state.", "The crystal lies 10 meV per atom above another structure of this formula, one from the Materials Project in space group P6_3/mmc."]}, "run_times": {"this_property": ["r²SCAN single point with electric field gradients, 2 runs (6 atoms): 6 s (2,000 k-points) and 10 s (16×16×16 k-mesh) on 4 vCPUs (AMD EPYC)."]}}